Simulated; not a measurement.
{"formula": "Pb2HgO2Cl2", "space_group": "C2/m", "property": "one free layer's structure and bands, and the energy to peel it off the crystal", "method": {"name": "r²SCAN+rVV10, with HSE06 for the gap that is marked so", "program": "dft", "known_error": "In our tests its exfoliation energies lay within the wide scatter of measurements for three crystals and 35% under the one measurement for a fourth, the gaps of 11 monolayers were on average a fifth narrower than tunnelling spectra give on a substrate (which itself narrows them), and the ionisation energies of three dichalcogenides were within 0.15 eV of the usual values on a substrate, so that with the narrow gaps their affinities came out 0.4 to 0.6 eV too large, while wide-gap BN's ionisation energy was 1.5 eV too small. Those tests were all without HSE06."}, "notes": ["Here k is in the reciprocal vectors of the layer's cell.", "The layer's other figures leave out spin–orbit coupling.", "The layer was relaxed with about 14 Å of vacuum between its images, keeping its symmetry, and wasn't tested for distortions or unstable vibrations. Its cell is converged to about 0.3% by its stress, with any steps made between relaxations in fixed cells.", "The space group and the ground state are the bulk crystal's, as are the sizes of the errors in the later notes, though their warnings about the method hold for the layer too.", "The remaining notes are on the crystal's structure and ground state.", "The gap in r²SCAN+rVV10 is typically 20 to 30% too narrow, by our tests.", "With spin–orbit coupling a gap in r²SCAN+rVV10 is usually too narrow, so it needn't be nearer the real one than the gap without."], "caution": "Some of these results are doubtful; see the notes after them.", "values": {"exfoliation_energy_meV_per_Å2": 28.8, "exfoliation_energy_meV_per_atom": 94, "layer_band_gap_eV": 3.4, "layer_gap_is_direct": false, "layer_least_direct_gap_eV": 3.58, "layer_valence_top_at": "k = (0, 0.5)", "layer_conduction_bottom_at": "a point near k = (0.33, −0.16)", "layer_band_gap_hse06_eV": 4.15, "layer_band_gap_with_spin_orbit_eV": 3.11, "layer_ionisation_energy_eV": 6.35, "layer_electron_affinity_eV": 2.95, "layer_magnetic_order": "none", "layer_thickness_between_outermost_nuclei_Å": 4.31, "layer_strain_when_freed_percent": {"least": -0.1, "greatest": 0.2}, "layer_spacing_in_the_crystal_Å": 6.57, "shortest_contact_between_layers_Å": 3.39}, "structure": {"free_layer": {"layer_group_in_its_standard_setting": "c2/m11", "cell": {"a": 3.903, "b": 6.191, "gamma": 108.37}, "columns": ["element", "x", "y", "height_Å"], "atoms": [["Pb", 0.2355, 0.4711, -1.607], ["Pb", 0.7645, 0.5289, 1.607], ["Hg", 0.5, 0.0, 0.0], ["O", 0.6703, 0.3405, -0.394], ["O", 0.3297, 0.6595, 0.394], ["Cl", 0.9246, 0.8493, -2.156], ["Cl", 0.0754, 0.1507, 2.156]], "relaxed_in": "r²SCAN+rVV10"}, "bulk_crystal": {"cell": {"a": 11.723, "b": 3.907, "c": 7.841, "beta": 123.06}, "sites": [["Pb", "4i", 0.18, 0, 0.753], ["Hg", "2a", 0, 0, 0], ["O", "4i", 0.1933, 0, 0.0653], ["Cl", "4i", 0.4314, 0, 0.662]], "relaxed_in": "r²SCAN+rVV10", "starting_structure": "a calculated one from the Materials Project"}}, "ground_state": {"method": "r²SCAN+rVV10", "program": "dft", "energy_above_hull_meV_per_atom": 0, "magnetic_order": "none"}, "notes_on_the_results": {"notes": ["Where the edges lie is less sure than the gap, since other valleys may come close.", "In HSE06, by the DFT code, at the same positions and without spin–orbit coupling, the layer's gap is 4.15 eV, direct or nearly so. The crystal's gap in HSE06 is 3.19 eV.", "In the DFT code's r²SCAN+rVV10, the layer's gap is 3.11 eV with spin–orbit coupling and 3.40 eV without.", "The shortest contact between the crystal's layers is Pb–Cl, which may be partly a chemical bond, unlike those in the van der Waals crystals of our tests."]}, "run_times": {"this_property": ["r²SCAN+rVV10 single point, 13 runs (7 atoms): from 9 s (36 k-points, cell with vacuum) to 17 s (180 k-points) on 4 vCPUs (AMD EPYC), summing to 2.8 min.", "r²SCAN+rVV10 single point (7 atoms, 180 k-points): 8 s on 16 vCPUs (AMD EPYC).", "r²SCAN+rVV10 relaxation in a fixed cell, 4 runs (7 atoms, 36 k-points, cell with vacuum): from 8 s (4 steps) to 10 s (5 steps) on 16 vCPUs (AMD EPYC), summing to 37 s.", "r²SCAN+rVV10 single point with band energies, 4 runs (7 atoms, cell with vacuum): from 8 s (24 k-points, bands at 61 k-points) to 9 s (24 k-points, bands at 67 k-points) on 16 vCPUs (AMD EPYC), summing to 35 s.", "r²SCAN+rVV10 single point with band energies, 2 runs (7 atoms, bands at 15 k-points, cell with vacuum): 13 s (36 k-points) and 16 s (24 k-points) on 4 vCPUs (AMD EPYC).", "HSE06 single point with band energies, 2 runs (7 atoms): 19 s (72 k-points, bands at 1 k-point) and 20 s (15 k-points, bands at 4 k-points, cell with vacuum) on 16 vCPUs (AMD EPYC).", "r²SCAN+rVV10+SOC single point with band energies, 2 runs (7 atoms, 15 k-points, cell with vacuum): 11 s (bands at 13 k-points) and 13 s (with a search for the band edges over many further k-points) on 16 vCPUs (AMD EPYC).", "Together these used 51 vCPU-minutes."]}}